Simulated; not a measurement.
{"title": "On BaF₂(111), one Ba atom takes 2 I in exchange for the surface's halide", "sort": "ligand exchange", "process": "A model of a step in thermal atomic layer etching. Materials and reagents are varied systematically, so this pair needn't be a known or workable etch.", "surface": "BaF₂(111). The reacting atom is one of the top Ba atoms, chosen for its low coordination. It starts with 7 F as neighbours, of which no F is terminal.", "notation": "Each energy is that of its equation's right side less the left, so it's negative where energy is released. What isn't in square brackets is a gas.", "series": [{"series": "On fluorides and fluorinated surfaces, a metal atom takes 2 I in exchange for the surface's halide", "what_changes": "the surface", "here": "BaF₂(111)"}, {"series": "On the (111) face of a fluorite difluoride, a metal atom takes 2 I in exchange for the surface's halide", "what_changes": "the compound", "here": "BaF₂"}, {"series": "On BaF₂(111), one Ba atom takes 2 of an anionic ligand in exchange for the surface's halide", "what_changes": "the ligand", "here": "I"}, {"series": "On BaF₂(111), one Ba atom takes one I after another", "what_changes": "their number", "here": 2}, {"series": "On fluorides and fluorinated surfaces, a metal atom takes as many I as its valence", "what_changes": "the surface", "here": "BaF₂(111)"}], "method": {"slab": "The slab was cut from the crystal, at r²SCAN+rVV10's lattice, as a stoichiometric and nonpolar one whose ending the learned potential PET-MAD chose. Both its sides were relaxed in r²SCAN+rVV10 before its lowest atoms were held. For this record DFT relaxed all but the 18 held atoms of the slab's 81 (Ba₂₇F₅₄), in a periodic cell of 13.07 by 13.07 Å at 60° (1.48 nm²) that is 27.5 Å high.", "dft": "Plane-wave PAW DFT in our DFT code, with a cutoff of 570 eV (around which the plane waves fade out), the Γ point alone, Gaussian smearing of 0.02 eV and a dipole correction. Each gas is one molecule in a box, at the same cutoff. Structures were converged on r²SCAN+rVV10's own forces, to 0.03 eV/Å unless a doubt says otherwise, by our optimiser, in which a learned potential only chooses the next point. Each energy is then a single point with a search for lower electronic states, magnetic ones included. The values in HSE06-D3(BJ), rev-vdW-DF2, RPBE and ωB97M-V are such single points on r²SCAN+rVV10's structures, and not those methods' own minima or saddles. RPBE has no dispersion term, so can put a state that dispersion binds, as it does a large adsorbed molecule, far too high.", "search": "Each changed surface was searched with the potential PET-MAD-S 1.6, learned from r²SCAN without spin, with D3(BJ) added, in 144 to 480 relaxations from random starts, short hot dynamics, ligands placed anew and hops of anions. Only forms in which every ligand is whole and bonded to the reacting atom, and no other metal atom has moved by over 1.6 Å, were counted. Those counts include a deeper search, from new starts and with more moves of anions, for the surface with 2 I on its Ba atom and 2 F fewer and the surface without its Ba atom and 2 F. The vacancy was also searched without the limit on moves, which gained 0.1 eV at most. Molecules' shapes and spins were searched with the learned potential OrbMol-v2. DFT relaxed the lowest one or few of each, and its own lowest is given. A lower form may exist.", "crystal": "The bulk crystal is BaF₂ in the space group Fm-3m, relaxed in r²SCAN+rVV10, with a 6×6×6 mesh of k-points."}, "known_errors": ["This sort missed our check against the temperatures at which chlorosilanes and TiCl₄ begin to etch fluoride powders, which tests only an order. Over 17 cases, the energy of an atom's whole removal from one flat face in r²SCAN+rVV10 put 28 of 38 like pairs (74%) in the measured order, where the mark was 75% and chance gives 50%. Those cases rest on seven slabs, and no other ligand or sort of surface was tested.", "A search with twice the effort and another seed led DFT to a form of one of the changed surfaces over 0.1 eV lower in 11 of 46 repeated cases (by up to 1.33 eV). Those repeats were made without any deeper search. On halides, slabs with 1.5 to 2.1 times the atoms changed 12 cases' energies by 0.076 eV on average (2.1% of their mean size), and by at most 0.22. VASP, on the same structures and where it found the same total moments, changed 26 cases' energies by 0.035 eV on average (1.3% of their mean size), and by at most 0.18. A finer k-mesh changed 24 cases' energies by 0.007 eV on average (0.2% of their mean size), and by at most 0.08.", "With two or more ligands on the atom, one search alone can miss a far lower form. ", "Molecules and crystals passed our check of the changes between like cases, against measured or tabulated enthalpies, which include the vibrations that these energies lack. r²SCAN+rVV10's mean errors, with their shares of the enthalpies' mean size, were 0.17 eV (5%) for 19 sublimations of halides, 0.10 eV (9%) for 13 gaseous dimers and adducts, 0.31 eV (33%) for 9 gas reactions that each exchange two to four F for Cl (half of it from InF₃ alone) and 0.33 eV (35%) for 4 reactions that form gaseous acetylacetonates. In the first two groups its values mostly lie above the enthalpies. On r²SCAN+rVV10's structures the four shares were 4, 8, 50 and 52% in HSE06-D3(BJ); 11, 10, 39 and 46% in rev-vdW-DF2; 43, 42, 41 and 53% in RPBE; 4, 5, 35 and 24% in ωB97M-V.", "Energies are electronic ones, extrapolated to no smearing, with no zero-point, thermal or entropy terms and no spin–orbit coupling. They hold for this slab and coverage, and the slab's size wasn't varied for this case.", "These are differences between minima. No barrier was calculated, nor any decomposition of the ligands, and each gas is the one written molecule, though some would condense or form larger ones."], "values": [{"quantity": "energy to take up the last ligand from its acid", "definition": "[the surface with 1 I on its Ba atom and 1 F fewer] + HI → [the surface with 2 I on its Ba atom and 2 F fewer] + HF", "eV": {"r²SCAN+rVV10": -0.18, "HSE06-D3(BJ)": -0.46, "rev-vdW-DF2": -0.06, "RPBE": 0.09, "ωB97M-V": -0.24}, "agreement": "The 4 methods with dispersion agree on the sign, and span 0.40 eV, at least twice the size of r²SCAN+rVV10's value. RPBE, without dispersion, has the opposite sign to r²SCAN+rVV10."}, {"quantity": "energy for the atom to leave with its ligands", "definition": "[the surface with 2 I on its Ba atom and 2 F fewer] → [the surface without its Ba atom and 2 F] + BaI₂", "eV": {"r²SCAN+rVV10": 5.84, "HSE06-D3(BJ)": 6.07, "rev-vdW-DF2": 5.38, "RPBE": 3.81, "ωB97M-V": 6.07}, "agreement": "The 4 methods with dispersion agree on the sign, and span 0.69 eV, or 12% of r²SCAN+rVV10's value. RPBE, without dispersion, has the same sign as r²SCAN+rVV10."}, {"quantity": "energy for the atom to leave as its plain halide", "definition": "[the starting surface] → [the surface without its Ba atom and 2 F] + BaF₂", "eV": {"r²SCAN+rVV10": 5.99, "HSE06-D3(BJ)": 5.87, "rev-vdW-DF2": 5.5, "RPBE": 4.29, "ωB97M-V": 6.19}, "agreement": "The 4 methods with dispersion agree on the sign, and span 0.69 eV, or 12% of r²SCAN+rVV10's value. RPBE, without dispersion, has the same sign as r²SCAN+rVV10."}, {"quantity": "energy of the whole removal from this site", "definition": "[the starting surface] + 2 HI → [the surface without its Ba atom and 2 F] + BaI₂ + 2 HF", "eV": {"r²SCAN+rVV10": 5.28, "HSE06-D3(BJ)": 4.96, "rev-vdW-DF2": 5.08, "RPBE": 3.79, "ωB97M-V": 5.41}, "agreement": "The 4 methods with dispersion agree on the sign, and span 0.45 eV, or 9% of r²SCAN+rVV10's value. RPBE, without dispersion, has the same sign as r²SCAN+rVV10."}, {"quantity": "energy of the whole removal from the bulk crystal", "definition": "[one Ba atom's share of the bulk crystal] + 2 HI → BaI₂ + 2 HF", "eV": {"r²SCAN+rVV10": 3.33, "HSE06-D3(BJ)": 3.11, "rev-vdW-DF2": 3.27, "RPBE": 2.28, "ωB97M-V": 3.36}, "agreement": "The 4 methods with dispersion agree on the sign, and span 0.25 eV, or 8% of r²SCAN+rVV10's value. RPBE, without dispersion, has the same sign as r²SCAN+rVV10."}, {"quantity": "energy to take up the last ligand from another reagent", "definition": "[the surface with 1 I on its Ba atom and 1 F fewer] + SiI₄ → [the surface with 2 I on its Ba atom and 2 F fewer] + SiFI₃", "eV": {"r²SCAN+rVV10": -0.75, "HSE06-D3(BJ)": -0.83, "rev-vdW-DF2": -0.56, "RPBE": -0.4, "ωB97M-V": -0.81}, "agreement": "The 4 methods with dispersion agree on the sign, and span 0.27 eV, or 36% of r²SCAN+rVV10's value. RPBE, without dispersion, has the same sign as r²SCAN+rVV10."}, {"quantity": "energy of the whole removal from this site by that reagent", "definition": "[the starting surface] + 2 SiI₄ → [the surface without its Ba atom and 2 F] + BaI₂ + 2 SiFI₃", "eV": {"r²SCAN+rVV10": 4.13, "HSE06-D3(BJ)": 4.21, "rev-vdW-DF2": 4.08, "RPBE": 2.83, "ωB97M-V": 4.26}, "agreement": "The 4 methods with dispersion agree on the sign, and span 0.18 eV, or 4% of r²SCAN+rVV10's value. RPBE, without dispersion, has the same sign as r²SCAN+rVV10."}], "notes": ["In the search for the surface with 2 I on its Ba atom and 2 F fewer, the learned potential met a form 0.17 eV below its own lowest, in which a ligand was no longer bonded to the reacting atom, and which DFT didn't calculate. That form was passed over, so the state may be metastable."], "states": {"about": "All of these are r²SCAN+rVV10's, unless a key names another method. An atom's number is its place in the cell, and a bonded neighbour is any atom within about 1.3 times the sum of the covalent radii. A slab's gap and edges are those of the whole thin slab at its k-points, surface states and underside included, so they aren't the material's own. Where a molecule has no bound empty level, its LUMO is a state of its box. The dipole is the whole cell's, and is positive where its positive end is on top. Numbers differ from state to state. Positions are those of the reacting atom, its ligands and their bonded neighbours, or of the atoms around a vacancy, with the vacuum along +z.", "each": [{"state": "the starting surface", "formula": "Ba₂₇F₅₄", "bonded_neighbours_Å": {"Ba26": "F46 2.64, F64 2.64, F66 2.64, F72 2.64, F37 2.67, F51 2.67, F59 2.68"}, "bonds_that_tie_it_to_the_surface_Å": {"Ba26": [2.64, 2.64, 2.64, 2.64, 2.67, 2.67, 2.68]}, "bader_charges_e": {"Ba26": 1.72}, "gap_eV": {"r²SCAN+rVV10": 6.94, "HSE06-D3(BJ)": 7.97}, "band_edges_from_the_vacuum_eV": {"r²SCAN+rVV10": {"highest_filled": -7.68, "lowest_empty": -0.74}, "HSE06-D3(BJ)": {"highest_filled": -8.71, "lowest_empty": -0.74}}, "dipole_e_Å": 0.0, "positions_Å": "Ba26 4.36 7.55 13.90; F37 2.18 8.80 12.99; F46 4.36 7.55 11.26; F51 6.54 8.80 12.99; F59 4.36 5.03 12.99; F64 4.36 10.06 14.69; F66 2.18 6.29 14.70; F72 6.53 6.29 14.69"}, {"state": "the surface with 1 I on its Ba atom and 1 F fewer", "formula": "Ba₂₇IF₅₃", "bonded_neighbours_Å": {"Ba26": "F71 2.60, F65 2.60, F58 2.60, F46 2.64, F63 2.67, F37 2.67, I81 3.52"}, "bonds_that_tie_it_to_the_surface_Å": {"Ba26": [2.6, 2.6, 2.6, 2.64, 2.67, 2.67]}, "ligands'_bonds_to_metal_atoms_Å": ["I: I81–Ba24 3.52, I81–Ba26 3.52, I81–Ba27 3.53"], "rise_from_its_starting_place_Å": 0.0, "bader_charges_e": {"Ba26": 1.68, "I81": -0.79}, "gap_eV": {"r²SCAN+rVV10": 5.02, "HSE06-D3(BJ)": 5.41}, "dipole_e_Å": -0.52}, {"state": "the surface with 2 I on its Ba atom and 2 F fewer", "formula": "Ba₂₇I₂F₅₂", "bonded_neighbours_Å": {"Ba26": "F64 2.56, F58 2.60, F37 2.60, F46 2.66, F70 2.66, I80 3.51, I81 3.51"}, "bonds_that_tie_it_to_the_surface_Å": {"Ba26": [2.56, 2.6, 2.6, 2.66, 2.66]}, "ligands'_bonds_to_metal_atoms_Å": ["I: I80–Ba24 3.45, I80–Ba26 3.51, I80–Ba27 3.51", "I: I81–Ba19 3.45, I81–Ba20 3.50, I81–Ba26 3.51"], "rise_from_its_starting_place_Å": 0.03, "bader_charges_e": {"Ba26": 1.64, "I80": -0.78, "I81": -0.78, "sum over the ligands": -1.56}, "gap_eV": {"r²SCAN+rVV10": 4.57, "HSE06-D3(BJ)": 4.95}, "band_edges_from_the_vacuum_eV": {"r²SCAN+rVV10": {"highest_filled": -6.42, "lowest_empty": -1.85}, "HSE06-D3(BJ)": {"highest_filled": -6.82, "lowest_empty": -1.87}}, "dipole_e_Å": -0.95, "positions_Å": "Ba19 6.53 3.67 13.88; Ba20 8.80 7.60 13.91; Ba24 2.08 11.36 13.88; Ba26 4.28 7.50 13.92; Ba27 6.62 11.37 13.91; F37 2.25 8.85 13.01; F46 4.35 7.54 11.27; F58 4.44 5.07 13.01; F64 2.15 6.27 14.61; F70 6.46 8.76 13.07; I80 4.30 10.15 16.23; I81 6.58 6.20 16.23"}, {"state": "HI", "formula": "HI", "bonded_neighbours_Å": {"H1": "I2 1.61"}, "bader_charges_e": {"H1": -0.06, "I2": 0.06}}, {"state": "HF", "formula": "HF", "bonded_neighbours_Å": {"H1": "F2 0.92"}, "bader_charges_e": {"H1": 0.72, "F2": -0.72}}, {"state": "the surface without its Ba atom and 2 F", "formula": "Ba₂₆F₅₂", "other_starts_relaxed_by_dft_lie_higher_by_eV": [0.3, 0.53], "bonded_neighbours_Å": {"F36": "Ba22 2.51, Ba24 2.61, Ba5 2.62", "F50": "Ba20 2.52, Ba26 2.61, Ba12 2.62", "F58": "Ba25 2.57, Ba19 2.57, Ba16 2.67", "F45": "Ba16 2.54, Ba5 2.54, Ba12 2.54", "F62": "Ba24 2.49, Ba26 2.49", "Ba22": "F36 2.51, F52 2.56, F28 2.57, F65 2.59, F43 2.64, F67 2.64", "Ba20": "F50 2.52, F52 2.55, F51 2.57, F64 2.59, F69 2.64, F67 2.64", "Ba25": "F56 2.52, F61 2.56, F58 2.57, F63 2.59, F66 2.63, F43 2.64"}, "gap_eV": {"r²SCAN+rVV10": 5.94, "HSE06-D3(BJ)": 6.9}, "dipole_e_Å": 0.22, "positions_Å": "Ba20 8.79 7.68 13.81; Ba22 13.00 7.68 13.81; Ba25 15.29 3.61 13.82; F36 15.06 8.87 12.99; F45 17.43 7.53 10.93; F50 6.73 8.87 12.99; F58 17.43 4.80 13.03; F62 17.43 10.73 15.13"}, {"state": "BaI₂", "formula": "BaI₂", "bonded_neighbours_Å": {"Ba1": "I3 3.11, I2 3.11"}, "bader_charges_e": {"Ba1": 1.53, "I2": -0.76, "I3": -0.76}, "homo_lumo_gap_eV": {"r²SCAN+rVV10": 3.95, "HSE06-D3(BJ)": 4.03}, "positions_Å": "Ba1 7.16 8.46 9.26; I2 8.98 7.53 6.91; I3 7.70 8.12 12.30"}, {"state": "BaF₂", "formula": "BaF₂", "bonded_neighbours_Å": {"Ba1": "F3 2.21, F2 2.21"}, "bader_charges_e": {"Ba1": 1.63, "F3": -0.81}}, {"state": "SiI₄", "formula": "SiI₄", "bonded_neighbours_Å": {"Si1": "I5 2.44, I3 2.44, I2 2.44, I4 2.44"}, "bader_charges_e": {"Si1": 2.04, "I5": -0.51}}, {"state": "SiFI₃", "formula": "SiI₃F", "bonded_neighbours_Å": {"Si1": "F2 1.58, I5 2.42, I3 2.42, I4 2.42"}, "bader_charges_e": {"Si1": 2.5, "F2": -0.87, "I5": -0.54}}]}, "run_times": ["r²SCAN+rVV10 relaxation in our DFT code, with the learned potential PET-MAD choosing the steps, 9 runs (78 to 81 atoms): 27 to 117 s each on 16 vCPUs (AMD EPYC, Intel Xeon).", "r²SCAN+rVV10 single point in our DFT code, with a search for lower electronic states, 9 runs (78 to 81 atoms): 38 to 72 s each on 16 vCPUs (AMD EPYC).", "search for low forms with the learned potential PET-MAD and D3(BJ), 7 runs (78 to 81 atoms): 505 to 1,311 s each on 16 vCPUs (AMD EPYC, Intel Xeon).", "search for low forms with the learned potential PET-MAD and D3(BJ) (81 atoms): 1,353 s on 32 vCPUs (AMD EPYC).", "rev-vdW-DF2 single point in our DFT code, with a search for lower electronic states, 5 runs (78 to 81 atoms): 28 to 46 s each on 16 vCPUs (AMD EPYC).", "RPBE single point in our DFT code, with a search for lower electronic states, 5 runs (78 to 81 atoms): 19 to 80 s each on 16 vCPUs (AMD EPYC, Intel Xeon).", "HSE06-D3(BJ) single point in our DFT code, with a search for lower electronic states, 3 runs (78 to 81 atoms): 11 to 18 s each on one H200.", "ωB97M-V single point in our DFT code, with a search for lower electronic states, 4 runs (78 to 81 atoms): 24 to 29 s each on one H200.", "HSE06-D3(BJ) single point in our DFT code, with a search for lower electronic states, 2 runs (78 to 81 atoms): 13 to 15 s each on one H100.", "ωB97M-V single point in our DFT code, with a search for lower electronic states (81 atoms): 24 s on one H100.", "search for a molecule's low forms with the learned potential OrbMol-v2, 6 runs (2 to 5 atoms): 9 to 18 s each on 8 vCPUs (AMD EPYC, Intel Xeon).", "r²SCAN+rVV10 relaxation of a molecule in our DFT code, with the learned potential OrbMol-v2 choosing the steps, 6 runs (2 to 5 atoms): 12 to 113 s each on 16 vCPUs (AMD EPYC, Intel Xeon).", "r²SCAN+rVV10 single point of a molecule in our DFT code, with a search for lower electronic states, 6 runs (2 to 5 atoms): 32 to 101 s each on 8 vCPUs (AMD EPYC, Intel Xeon).", "rev-vdW-DF2 single point of a molecule in our DFT code, with a search for lower electronic states, 6 runs (2 to 5 atoms): 18 to 67 s each on 8 vCPUs (AMD EPYC, Intel Xeon).", "RPBE single point of a molecule in our DFT code, with a search for lower electronic states, 6 runs (2 to 5 atoms): 9 to 40 s each on 8 vCPUs (AMD EPYC, Intel Xeon).", "HSE06-D3(BJ) single point of a molecule in our DFT code, with a search for lower electronic states, 3 runs (2 to 3 atoms): 19 to 23 s each on 8 vCPUs (AMD EPYC).", "ωB97M-V single point of a molecule in our DFT code, with a search for lower electronic states, 3 runs (2 to 3 atoms): 58 to 90 s each on 8 vCPUs (AMD EPYC).", "HSE06-D3(BJ) single point of a molecule in our DFT code, with a search for lower electronic states (3 atoms): 11 s on one H100.", "ωB97M-V single point of a molecule in our DFT code, with a search for lower electronic states (3 atoms): 15 s on one H100.", "HSE06-D3(BJ) single point of a molecule in our DFT code, with a search for lower electronic states, 2 runs (5 atoms): 11 to 17 s each on one H200.", "ωB97M-V single point of a molecule in our DFT code, with a search for lower electronic states, 2 runs (5 atoms): 18 to 20 s each on one H200.", "r²SCAN+rVV10 single point of the bulk crystal in our DFT code, with a search for lower electronic states (3 atoms): 4 s on 16 vCPUs (AMD EPYC).", "rev-vdW-DF2 single point of the bulk crystal in our DFT code, with a search for lower electronic states (3 atoms): 3 s on 16 vCPUs (AMD EPYC).", "RPBE single point of the bulk crystal in our DFT code, with a search for lower electronic states (3 atoms): 4 s on 16 vCPUs (AMD EPYC).", "HSE06-D3(BJ) single point of the bulk crystal in our DFT code, with a search for lower electronic states (3 atoms): 32 s on 16 vCPUs (AMD EPYC).", "ωB97M-V single point of the bulk crystal in our DFT code, with a search for lower electronic states (3 atoms): 19 s on one H200."]}